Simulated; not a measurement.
{"formula": "Na2AgSbCl8", "space_group": "P2/m", "property": "orbital make-up of the electronic states", "method": {"name": "r²SCAN+rVV10, with Löwdin's projections of the states", "program": "our DFT code", "known_error": "In our tests on 61 crystals, our DFT code and VASP agreed within 0.05 eV on a centre and 1 point on a share nine times in ten, but another choice of orbitals often changes a share by 10 to 60% of itself, and typically moves a centre by 0.1 eV, or by 0.3 for an early metal's d and 0.7 for a metal's p."}, "notes": ["Our DFT code projects the states on free atoms' orbitals, made orthogonal by Löwdin's method, and our own script averages over energy, so counts and shares are approximate.", "A shell's centre is the mean energy of the middle 80% of its filled states, over all its element's atoms, and its marks are the means around their 10% and 90% points. Its count includes its share of the bonds, so a formally empty shell has one too.", "Energies are from the valence-band top, and states are counted down to −12 eV, or −17 for Sb 5s, Sb 5p and Cl 3p. A shell may have gaps between its marks, so its centre is a mean and needn't be a level. Weight in a distant band can pull a mark far out, and the centre too.", "The shares of the highest filled and the lowest empty state are means over any states that are degenerate with them. Those within 0.3 eV can differ, since a flatter band nearby can outweigh that state.", "The rest of the states lies in shells that aren't named, such as most elements' outer s, or in no orbital, as between the atoms. Most metals' empty p shells aren't projected on, so their neighbours' counts and shares take in part of that weight.", "These states are calculated without spin–orbit coupling, which would split Sb 5p.", "The remaining notes are on the crystal's structure and ground state.", "r²SCAN+rVV10 puts Cu's and Ag's filled d levels too high, so such a compound's gap is typically 1 to 2 eV too narrow, and can close."], "structure": {"cell": {"a": 5.917, "b": 8.562, "c": 6.244, "beta": 94.07}, "sites": [["Na", "2i", 0, 0.2322, 0], ["Ag", "1g", 0.5, 0, 0.5], ["Sb", "1h", 0.5, 0.5, 0.5], ["Cl", "2m", 0.2221, 0, 0.1998], ["Cl", "2n", 0.2545, 0.5, 0.172], ["Cl", "4o", 0.2757, 0.2989, 0.6441]], "relaxed_in": "r²SCAN+rVV10", "starting_structure": "a calculated one from the Alexandria database"}, "values": {"filled_shells": {"Ag 4d": {"electrons_per_atom": 9.8, "centre_eV": -2.0, "lower_mark_eV": -3.6, "upper_mark_eV": -0.6}, "Sb 5s": {"electrons_per_atom": 0.9, "centre_eV": -10.06, "lower_mark_eV": -10.1, "upper_mark_eV": -9.5}, "Sb 5p": {"electrons_per_atom": 2.1, "centre_eV": null, "lower_mark_eV": null, "upper_mark_eV": -6.0}, "Cl 3p": {"electrons_per_atom": 5.5, "centre_eV": -3.18, "lower_mark_eV": -5.4, "upper_mark_eV": -1.5}}, "shares_within_0.3_eV_of_the_valence_band_top_percent": {"Ag 4d": 46, "Cl 3p": 41, "Sb 5s": 1, "the rest": 12}, "shares_within_0.3_eV_of_the_conduction_band_bottom_percent": {"Cl 3p": 61, "Sb 5s": 32, "Ag 4d": 2, "the rest": 5}, "shares_of_the_highest_filled_state_percent": {"Ag 4d": 45, "Cl 3p": 44, "the rest": 11}, "shares_of_the_lowest_empty_state_percent": {"Cl 3p": 56, "Sb 5s": 30, "Ag 4d": 3, "the rest": 11}}, "ground_state": {"method": "r²SCAN+rVV10", "program": "our DFT code", "energy_above_hull_meV_per_atom": 81, "magnetic_order": "none"}, "notes_on_the_results": {"notes": ["Part of Sb 5p lies far down, among the s bands, which pull its lower mark down to −16.2 eV, and can pull its centre too, which comes out at −9.05 eV, so neither is given as a value."]}, "run_times": {"this_property": ["Our DFT code, r²SCAN+rVV10 single point with density of states (12 atoms, 100 k-points, 630-point k-mesh for the density of states): 31 s on 16 vCPUs (Intel Xeon)."]}}